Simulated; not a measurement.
{"formula": "Ba5GeBi2", "space_group": "Pnma", "property": "refractive index and optical absorption", "method": {"name": "r²SCAN with spin–orbit coupling, by independent particles, with the shift that would give HSE06's gap without the coupling, and without excitons, local fields or phonons", "program": "dft", "known_error": "In our tests it missed 15 measured gaps of compounds of Tl, Pb or Bi by 0.4 eV on average, mostly too low, and eight refractive indices were 4% too high."}, "notes": ["Each transition is smeared by 0.1 eV, which limits how well an onset is placed.", "The remaining notes are on the crystal's structure and ground state.", "Without spin–orbit coupling, the gap in r²SCAN+rVV10 of a compound of Pb, Bi or Po can be far wider than the real one, as it is in PbTe and Bi₂Te₃.", "With spin–orbit coupling a gap in r²SCAN+rVV10 is usually too narrow, so it needn't be nearer the real one than the gap without."], "caution": "The crystal's structure or ground state is in some doubt; see the notes after the results.", "structure": {"cell": {"a": 14.163, "b": 10.52, "c": 8.98}, "sites": [["Ba", "4c", -0.0001, 0.25, 0.0587], ["Ba", "4c", 0.2003, 0.25, 0.6474], ["Ba", "4c", 0.2846, 0.25, 0.1697], ["Ba", "8d", 0.0742, 0.5264, 0.319], ["Ge", "4c", 0.0112, 0.25, 0.4408], ["Bi", "8d", 0.1685, 0.006, 0.9368]], "relaxed_in": "r²SCAN+rVV10", "starting_structure": "a guess, made by putting other elements into another crystal's structure, and relaxing or resizing it with learned potentials"}, "values": {"refractive_index_at_long_wavelengths": 3.73, "electronic_permittivity": 13.9, "refractive_index_at_589_nm": 3.17, "refractive_index_at_589_nm_by_polarisation": {"along a": 3.44, "along b": 2.93, "along c": 3.13}, "birefringence_at_long_wavelengths": 0.264, "birefringence_at_589_nm": 0.509, "abbe_number": null, "onset_of_direct_absorption_at_1_per_μm_eV": 0.68, "onset_above_band_gap_eV": 0.13, "onset_of_direct_absorption_at_10_per_μm_eV": 1.14, "direct_absorption_at_589_nm_per_μm": 42, "efficiency_of_an_ideal_solar_cell_0.5_μm_thick_by_direct_absorption_percent": 15.9}, "ground_state": {"method": "r²SCAN+rVV10", "program": "dft", "energy_above_hull_meV_per_atom": 0, "magnetic_order": "none"}, "notes_on_the_results": {"notes": ["Every transition is moved up by 0.05 eV, which without the coupling would make the least direct gap 0.81 eV, as in HSE06. The coupling narrows r²SCAN's least direct gap by 0.26 eV, to 0.50 eV, which the shift makes 0.55 eV. The band gap is taken as 0.55 eV too, since the change in r²SCAN's would leave the one in HSE06 at 0.56 eV, above that direct gap.", "Some polarisation reaches 1 per μm at 0.56 eV, and at 0.84 eV all of them do, a spread of 0.28 eV. By axis, it is first reached at 0.79 eV along a, 0.56 eV along b and 0.84 eV along c.", "Up to 8 eV, the mean ε₂, smoothed by 0.1 eV, has a peak of 14 at 1.5 eV.", "Light of 589 nm lies above the direct gap, so the index there is the real part of a complex one, which we haven't tested and which can change fast with the wavelength. The mean index doesn't rise from 656 nm to 486, where it is 3.46 and 2.61, so it has no Abbe number.", "Sunlight (AM1.5G) offers 64.8 mA/cm² above the band gap of 0.55 eV, of which a film 500 nm thick on a mirror, with no reflection at its front, absorbs 60.2. With only the radiative loss of a perfect absorber with that gap, a film's efficiency would be 15.9%.", "Without the coupling, by the same functional and shift, absorption would reach 1 per μm at 0.89 eV, which is 0.11 eV above its band gap of 0.78 eV; at 589 nm the absorption would be 42 per μm and the index 3.32; a film's efficiency would be 23.9%.", "The remaining notes are on the crystal's structure and ground state.", "The ground state's band edges weren't searched for again with spin–orbit coupling, so its gap with that may be too wide."]}, "run_times": {"this_property": ["r²SCAN single point (32 atoms, 8 k-points): 27 s on 4 vCPUs (AMD EPYC).", "r²SCAN single point (32 atoms, 36 k-points): 21 s on 16 vCPUs (AMD EPYC).", "r²SCAN single point with band energies, 4 runs (32 atoms, 24 k-points): from 18 s (bands at 5 k-points) to 56 s (bands at 55 k-points) on 16 vCPUs (AMD EPYC), summing to 2.0 min.", "HSE06 single point with band energies (32 atoms, 4 k-points, bands at 8 k-points): 58 s on 32 vCPUs (AMD EPYC).", "r²SCAN+SOC single point with band energies (32 atoms, 18 k-points, with a search for the band edges over many further k-points): 1.7 min on 16 vCPUs (AMD EPYC).", "r²SCAN+SOC ground state and band symmetries (32 atoms, 32 k-points): 33 min on 16 vCPUs (AMD EPYC).", "r²SCAN+SOC single point with independent-particle optics (32 atoms, 18 k-points, 144-point k-mesh for the optics, 1,016 bands): 27 min on 16 vCPUs (AMD EPYC).", "r²SCAN single point with independent-particle optics, 2 runs (32 atoms, 508 bands): 2.1 min (24 k-points, 12-point k-mesh for the optics, k·p interpolation between the k-points) and 3.3 min (18 k-points, 144-point k-mesh for the optics) on 16 vCPUs (AMD EPYC).", "Together these used 19 vCPU-hours."]}}